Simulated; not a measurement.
{"formula": "LaMgZn2", "space_group": "P6_3/mmc", "property": "Bader charges", "method": {"name": "r²SCAN, with Bader's analysis of the density", "program": "our DFT code", "known_error": "In our tests on over 100 crystals, our DFT code's and VASP's mean charges of an element differed by 0.01 e in the median, and by about 0.3 e at most, in perchlorates, where our DFT code's match a calculation with all the electrons."}, "notes": ["A Bader charge is not an oxidation state: in a salt it's usually smaller, and in an alloy it also counts how the atoms share the space.", "Our own script averages the atoms' charges, and gives any maximum of the density on a bond between two like atoms of a non-metal or metalloid to those atoms.", "Electrons between the atoms, as in an electride, count as an atom's unless the density has a maximum there."], "structure": {"cell": {"a": 4.869, "c": 8.751}, "sites": [["La", "2c", "1/3", "2/3", 0.25], ["Mg", "2a", 0, 0, 0], ["Zn", "4f", "1/3", "2/3", 0.5983]], "relaxed_in": "r²SCAN", "starting_structure": "a calculated one from the Open Quantum Materials Database"}, "values": {"mean_charges_e": {"La": 1.21, "Mg": 1.29, "Zn": -1.25}, "mean_basin_volumes_Å3": {"La": 24.6, "Mg": 10.0, "Zn": 27.6}}, "ground_state": {"method": "r²SCAN", "program": "our DFT code", "energy_above_hull_meV_per_atom": 0, "magnetic_order": "none"}, "run_times": {"this_property": ["Our DFT code, r²SCAN single point with Bader charges (8 atoms, 600 k-points): 19 s on 4 vCPUs (AMD EPYC)."]}}